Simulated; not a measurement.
{"step": "CCHCHCO* → CHCHC* + CO*", "face": "Ru(10-11)", "about": "Part of a network of reactions for the thermal atomic layer deposition of Ru on itself. The slab was cut from the crystal at rev-vdW-DF2's lattice (a = 2.711, c = 4.276 Å), and is 6.5 Å thick, with its lowest 50% of atoms held. In rev-vdW-DF2 its surface energy is 10% above that of the lowest face that was tried, (0001). In rev-vdW-DF2's tests of this slab with Cl, CO and an adatom, a finer k-mesh than the energies' moved an energy of adsorption by up to 0.02 eV (1.0%), a wider cell (where the site was the same) by 0.008 eV (0.4%), and more held layers by 0.09 eV (4.8%), where the percentages are of those energies' mean size.", "method": "Plane-wave PAW DFT in our DFT code. rev-vdW-DF2 made the structures and vibrations, from starts that learned potentials proposed, and r²SCAN+rVV10, optB88-vdW and RPBE are single points on those structures. optB88-vdW is close kin to rev-vdW-DF2, so their agreement shows little, and RPBE has no dispersion, so it binds large fragments too weakly. A star marks what is adsorbed. Each fragment is alone in its cell on a clean face, where a film that grows is crowded and rough. Energies are electronic, with no zero-point energy unless they say so. The slab is Ru56, with its lowest 28 atoms held, in a cell of 0.93 nm² by 22.5 Å, with a dipole correction. Its k-mesh is 2×2 shifted for structures and 3×3 for energies, which are extrapolated from a Gaussian smearing of 0.2 eV. Each energy had a search for lower electronic states. rev-vdW-DF2's also tested for a magnet, and the other methods have spin only where it found one. Wavenumbers are with the slab held still, so by the reduced mass the stretch of a bond to one of its atoms is too low, by up to about half where that atom is much the lighter. Reactants and products are each at their lowest found, and apart, from runs that aren't among those timed here. Atoms count as bonded within 1.22 times the sum of their covalent radii plus 0.1 Å, and hollows of different stacking aren't told apart.", "search": "The learned potential PET-MAD began 18 scans and 40 guesses with the bonds half made, and refined the lowest, which it also tried at 24 other places. Another learned potential climbed from 32 copies of the lowest tops. DFT tried 4 of the lowest paths, and a lower one may exist. Moves between sites and conformers are taken to be faster than the step. One calculator jumped between all these structures, which is the likely cause of any warning on its trajectory's energy.", "known_errors": ["Against 15 barriers of small molecules on Ru, Rh, Ir and NiAl, derived from measurements (three are those of functionals that match molecular beams, one of them RPBE), the mean absolute error was 0.41 eV (46% of the mean size) in rev-vdW-DF2, 0.50 (55%) in r²SCAN+rVV10, 0.35 (39%) in optB88-vdW and 0.16 (18%) in RPBE. On average rev-vdW-DF2 put the 7 from the gas 0.56 eV (77%) too low, the 5 splittings on the surface 0.29 eV (31%) too low and the 3 recombinations 0.28 eV (22%) too high. In rev-vdW-DF2, 29 differences between them of over 0.2 eV (0.87 on average) were 58% off, and 86% had the right sign. So rev-vdW-DF2 missed our pass mark (0.2 eV and 25%, with differences under 50% off and 85% right in sign). RPBE met it. Trends between faces are barely tested. No measured case had a halogen, a precursor or a large ligand, or was on Mo or a silicide.", "A random 162 steps were searched again on PET-MAD alone, about three times as hard and from another seed. In rev-vdW-DF2 its top was over 0.1 eV lower (about 14% of a typical barrier) in 24, and that much higher in 11. Only 10 of the lower ones were converged saddles that lead to the products, and those were at most 0.5 eV lower.", "As a test of the program alone, VASP made r²SCAN+rVV10 single points on the same structures for 1099 steps of smaller fragments without spin. Its barriers differed from our DFT code's by a mean 0.004 eV (0.6% of their mean size), and by at most 0.03."], "outcome": "The top is a saddle that was converged on DFT's forces, with a negative curvature along its mode. DFT relaxations from its two sides gave the structures before and after it. Those could stop at 0.05 eV/Å, so either may be a shelf and no true minimum.", "top_above_the_reactants_eV": {"rev-vdW-DF2": 0.79, "r²SCAN+rVV10": 0.84, "optB88-vdW": 0.84, "RPBE": 0.66, "range": "0.18 eV, 23% of their mean size (0.05 eV without RPBE)"}, "reaction_energy_eV": {"rev-vdW-DF2": -0.43, "r²SCAN+rVV10": -0.46, "optB88-vdW": -0.35, "RPBE": -0.58, "range": "0.23 eV, 51% of their mean size (0.11 eV without RPBE)", "signs": "agree"}, "rates": {"about": "By transition-state theory, at kT/h over the highest in free energy of the top and the two sides, with no tunnelling, diffusion or count of equivalent paths. Where two fragments meet, a constant is per site, and is to be multiplied by both coverages. The adsorbate's atoms vibrate harmonically on a rigid slab, with imaginary modes and those under 50 cm⁻¹ raised to that, which understates the entropy of what is loosely bound.", "°C": [200, 300, 400], "forward": {"rev-vdW-DF2_zero_point_change_to_the_top_eV": -0.1, "rev-vdW-DF2_prefactor_over_the_top_at_300_°C_per_s": "4.0e+13", "log10_rate_constant_per_s": {"rev-vdW-DF2": [6.2, 7.6, 8.6], "r²SCAN+rVV10": [5.6, 7.1, 8.1], "optB88-vdW": [5.6, 7.1, 8.2], "RPBE": [7.5, 8.7, 9.5], "range": [1.9, 1.6, 1.4], "range_without_RPBE": [0.6, 0.5, 0.5]}}, "backward": {"rev-vdW-DF2_zero_point_change_to_the_top_eV": 0.02, "rev-vdW-DF2_prefactor_over_the_top_at_300_°C_per_s": "2.6e+12", "log10_rate_constant_per_s": {"rev-vdW-DF2": [-0.8, 1.5, 3.1], "r²SCAN+rVV10": [-1.6, 0.9, 2.6], "optB88-vdW": [-0.4, 1.8, 3.4], "RPBE": [-1.0, 1.3, 3.0], "range": [1.2, 0.9, 0.8], "range_without_RPBE": [1.2, 0.9, 0.8]}}}, "in_rev-vdW-DF2": {"apart": {"CCHCHCO*": "C to 4 Ru; C to 1 Ru (×2); C to 2 Ru; O to 2 Ru", "CHCHC*": "C to 4 Ru; C to 2 Ru; C to 3 Ru", "CO*": "C to 4 Ru"}, "along_the_path": {"before": {"eV_against_the_top_on_the_structures_mesh": -0.8, "parting_C4–C6_Å": 1.43, "bonded": "C to 4 Ru; C to 1 Ru (×2); C to 3 Ru; O to 1 Ru"}, "top": {"eV_against_the_top_on_the_structures_mesh": 0.0, "parting_C4–C6_Å": 1.8, "bonded": "C to 4 Ru; C to 1 Ru; C to 2 Ru; C to 3 Ru"}, "after": {"eV_against_the_top_on_the_structures_mesh": -1.15, "parting_C4–C6_Å": 3.41, "bonded": "C to 4 Ru (×2); C to 1 Ru; C to 2 Ru"}}, "at_the_top": {"bonds_to_the_slab_Å": {"C1–Ru(s)": [2.08, 2.12, 2.19, 2.21], "C2–Ru(s)": [2.23], "C4–Ru(s)": [2.16, 2.35], "C6–Ru(s)": [2.09, 2.12, 2.32]}, "own_bonds_Å": {"C1–C2": 1.44, "C2–H3": 1.1, "C2–C4": 1.44, "C4–H5": 1.1, "C4–C6": 1.8, "C6–O7": 1.23}, "bader_charge_e": -1.18, "bader_charges_e": {"C1": -0.56, "C2": -0.06, "H3": 0.07, "C4": -0.25, "H5": 0.07, "C6": 0.61, "O7": -1.06}, "work_function_eV": {"clean": 5.2, "with_it": 5.02}, "d_band_centre_of_the_bonded_atoms_when_clean_eV": -1.38, "largest_move_of_a_slab_atom_Å": 0.11, "wavenumbers_cm-1": "439i 119 147 217 272 300 376 383 411 427 511 636 790 891 1011 1124 1150 1288 1516 2998 3030", "structure_Å": "C1 0.00 0.00 0.86; C2 0.77 0.71 1.85; H3 0.31 1.31 2.64; C4 2.20 0.62 1.76; H5 2.78 1.11 2.55; C6 2.45 -1.14 1.43; O7 2.81 -1.89 2.33; Ru(s) 1.24 -1.32 -0.26; Ru(s) 1.22 1.48 -0.19; Ru(s) -1.45 1.44 0.01; Ru(s) -1.42 -1.29 0.06; Ru(s) 3.48 0.14 0.09; Ru(s) 3.47 -2.70 0.04"}}, "run_times": ["a search for a fragment's poses with the learned potential PET-MAD (63 atoms): 388 s on 16 vCPUs (Intel Xeon).", "a search for a step's saddles with the learned potential PET-MAD (63 atoms): 833 s on 16 vCPUs (AMD EPYC).", "rev-vdW-DF2 search for a saddle and its ends in our DFT code, with the learned potential PET-MAD choosing the steps, 2 runs (63 atoms): 440 to 2,830 s each on 16 vCPUs (AMD EPYC, Intel Xeon).", "rev-vdW-DF2 relaxation of a slab in our DFT code (56 atoms): 27 s on 16 vCPUs (AMD EPYC).", "rev-vdW-DF2 single point on a slab in our DFT code, with a search for lower electronic states, 3 runs (56 to 63 atoms): 19 to 260 s each on 16 vCPUs (AMD EPYC).", "r²SCAN+rVV10 single point on a slab in our DFT code, with a search for lower electronic states, 2 runs (56 to 63 atoms): 134 to 287 s each on 16 vCPUs (AMD EPYC, Intel Xeon).", "optB88-vdW single point on a slab in our DFT code, with a search for lower electronic states, 2 runs (56 to 63 atoms): 45 to 49 s each on 16 vCPUs (AMD EPYC, Intel Xeon).", "RPBE single point on a slab in our DFT code, with a search for lower electronic states, 2 runs (56 to 63 atoms): 65 to 74 s each on 16 vCPUs (Intel Xeon).", "searches for saddles and their ends with a learned potential, and not DFT (63 atoms): 22 s on one shared H100.", "rev-vdW-DF2 force constants of an adsorbate by finite differences in our DFT code, 2 runs (63 atoms): 323 to 608 s each on 16 vCPUs (AMD EPYC, Intel Xeon)."]}